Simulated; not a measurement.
{"material": "amorphous Zn₅₄In₂₂Sn₁₉Ga₅ oxide", "nominal_atomic_percent": {"Ga": 2.15, "In": 9.46, "O": 56.99, "Sn": 8.17, "Zn": 23.23}, "how_its_cells_were_made": "The learned potential PET-MAD-S 1.6 cooled 6 melts of about 100 atoms (starting temperature 3200 to 4000 K) at 71 to 220 K/ps, with its pressure corrected to DFT's, to 45% of their starting temperature, and then to 300 K in a few ps. VASP, in r²SCAN+rVV10 without spin, then relaxed each glass's atoms and volume at 0 K. Springs kept the hot anions from pairing. So fast a quench leaves more disorder than a real glass has, and the composition may really crystallise or unmix.", "cell": "Number 4 of 6. One cell's values scatter about the glass's.", "atoms_in_the_cell": {"Ga": 1, "In": 9, "O": 56, "Sn": 9, "Zn": 23}, "structure": {"method": "A learned potential's quench, last relaxed in r²SCAN+rVV10 by our DFT code.", "cubic_cell_side_angstrom": 10.705, "positions_angstrom": {"Ga": [[8.55, 6.68, 3.42]], "In": [[4.56, 1.43, 3.83], [7.03, 3.59, 4.32], [6.45, 9.43, 7.55], [9.3, 0.62, 4.51], [5.33, 7.15, 9.79], [5.47, 6.35, 6.07], [5.66, 6.17, 2.27], [2.03, 1.86, 9.77], [7.31, 2.04, 8.98]], "O": [[2.97, 10.64, 10.09], [6.21, 6.61, 8.0], [5.97, 1.81, 10.61], [8.91, 2.64, 4.34], [4.44, 7.58, 1.25], [4.87, 5.67, 4.13], [10.22, 6.81, 10.17], [8.19, 3.91, 9.52], [8.95, 0.97, 8.5], [1.06, 8.89, 1.18], [7.6, 5.13, 2.68], [0.08, 0.3, 3.11], [3.09, 0.3, 2.58], [6.22, 2.2, 2.79], [0.2, 9.68, 8.8], [3.81, 2.26, 8.81], [4.99, 9.07, 9.03], [1.54, 5.19, 5.37], [5.89, 3.51, 8.3], [8.02, 10.05, 5.92], [2.42, 9.22, 6.77], [3.01, 3.15, 0.45], [9.9, 4.47, 0.74], [5.9, 4.53, 0.79], [5.15, 9.99, 3.84], [4.04, 5.47, 9.9], [10.59, 7.74, 6.39], [0.66, 3.25, 2.76], [3.64, 0.78, 5.84], [2.44, 8.13, 4.26], [6.96, 7.82, 2.73], [8.99, 5.87, 7.95], [0.5, 1.18, 0.29], [1.35, 4.57, 8.65], [8.61, 10.18, 0.7], [5.88, 10.09, 0.99], [1.22, 2.35, 5.2], [10.53, 0.2, 6.18], [5.85, 2.25, 5.39], [7.08, 4.96, 5.89], [8.0, 7.48, 5.01], [9.9, 7.59, 2.51], [3.57, 3.73, 6.5], [1.29, 1.82, 7.84], [1.76, 5.95, 1.85], [3.41, 6.57, 6.83], [3.32, 3.09, 3.41], [2.45, 7.58, 9.52], [5.54, 8.51, 5.88], [7.89, 10.46, 3.22], [5.95, 0.71, 7.96], [7.18, 6.97, 0.07], [8.42, 2.3, 1.14], [8.23, 8.84, 8.4], [10.24, 3.69, 6.63], [9.69, 5.54, 4.4]], "Sn": [[10.57, 3.8, 4.55], [4.76, 2.15, 7.03], [9.71, 9.39, 7.2], [7.91, 4.24, 0.79], [4.73, 3.54, 10.14], [1.8, 7.34, 5.95], [1.6, 3.63, 6.88], [6.92, 9.08, 4.4], [7.12, 0.87, 1.61]], "Zn": [[3.39, 4.52, 4.67], [2.34, 4.04, 2.01], [7.27, 4.9, 7.91], [2.74, 5.9, 8.52], [9.08, 6.22, 6.13], [10.05, 1.91, 7.31], [10.21, 5.0, 9.2], [10.02, 9.57, 2.02], [3.82, 9.47, 5.31], [1.66, 1.53, 3.43], [1.94, 10.59, 1.1], [4.38, 9.42, 2.12], [0.68, 8.28, 10.01], [10.56, 6.18, 1.25], [9.84, 0.11, 10.01], [1.78, 0.46, 6.41], [7.36, 8.68, 0.95], [8.47, 7.15, 9.31], [4.93, 0.16, 10.01], [2.98, 9.26, 8.65], [1.37, 7.76, 2.76], [10.33, 2.53, 1.35], [2.84, 6.7, 0.49]]}}, "density": {"method": "The volume that VASP's r²SCAN+rVV10 gave after the learned potential's quench.", "known_error": "It was 4% from the measured density (root mean square) in 45 oxide glasses and dense films.", "g_per_cm3": 6.19}, "thermal_conductivity": {"method": "Calculated by the harmonic theory of Allen and Feldman, in r²SCAN+rVV10 without spin, by our plane-wave PAW DFT code. That relaxed the cell's atoms again at its volume, to 0.003 eV/Å, and found its force constants by perturbation theory, at 500 eV and Γ. They were interpolated to 4×4×4 wavevectors, with the long-ranged forces of the Born charges. A mode's diffusivity sums its couplings to the others by the heat flux, and we gave that sum's delta function a Gaussian's standard deviation of 0.99 meV, which is four spacings of the lower half of the modes. The modes have Bose–Einstein statistics, and the structure is frozen at every temperature. Anharmonicity, the long free paths of sound waves, any electrons' heat and a film's interfaces are left out.", "known_error": "It usually reads low, and it failed its check on films. For about 55 bulk oxide glasses at room temperature, it gave a median 0.8 of the measured value, and 0.65 to 1.1 for eight in ten. About a quarter of those were measured as diffusivities, which we multiplied by our own heat capacities. For 19 oxide and nitride films the median was 0.8 too, but that range was 0.5 to 1.6, and it predicted the changes between one laboratory's films no better than assuming none. In–Zn and In–Ga–Zn oxides read 0.45 to 0.75, and no oxide of Hf or Zr could be checked. Other temperatures are nearly unchecked, and the cold values can be much lower still, as Si₃N₄'s was at 100 K.", "at_300_k_w_per_m_k": 0.791, "along_x_y_and_z_at_300_k_w_per_m_k": [0.823, 0.783, 0.768], "by_temperature_w_per_m_k": {"100 K": 0.457, "150 K": 0.593, "200 K": 0.686, "250 K": 0.748, "300 K": 0.791, "400 K": 0.843, "500 K": 0.871, "600 K": 0.887}}, "dielectric_response": {"method": "Perturbation theory in r²SCAN+rVV10 by our DFT code, on a shifted 2×2×2 mesh, with the ions' part from the harmonic modes at Γ. One soft mode can dominate that part in a cell.", "known_error": "These weren't themselves checked against measurements. In 356 oxide cells both constants were a median 2% above those of a method in VASP, whose static constant erred by about 25% against measured oxides. That one was 1.6 to 1.8 times too high for five of nine films with much La or Zr, and only 0.4 to 0.6 of the four highest measured constants, those of Nb₂O₅, SrTa₂O₆, LaLuO₃ and a bismuth borate.", "electronic_dielectric_constant": 4.41, "static_dielectric_constant": 14.1, "mean_born_charges_e": {"Ga": 3.04, "In": 3.21, "O": -2.09, "Sn": 3.95, "Zn": 2.16}}, "notes_on_the_results": {"remarks": ["1 of the 6 melts showed Bragg peaks at first, and ended amorphous only when cooled again, faster."]}, "run_times": ["r²SCAN+rVV10 relaxation, perturbation theory with a field and Allen–Feldman sums in our DFT code (98 atoms): 724 s on 16 vCPUs (AMD EPYC)."]}